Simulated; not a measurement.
{"material": "amorphous SiO₂/largely crystalline HfO₂ with an oxide layer of 50% Ra and 50% Yb", "family": "dipole layers between amorphous silica and largely crystalline hafnia", "design": {"dopant": "Yb", "codopant": "Ra", "share": 50}, "added_cations_1e14_per_cm2": {"Ra": 3.63, "Yb": 3.63}, "method": "Learned potentials made this structure. NEP89 quenched the two films, and PET-MAD relaxed them, and then, with every mass set to 25 u, melted the middle of the stack at 5000 K, held it at 3200 K for 4.5 ps, cooled it to 1400 K in 9 ps and then to 100 K, and relaxed it. r²SCAN in VASP at 420 eV (PAW, Γ point, dipole correction) then relaxed it for up to 12 steps, towards 0.12 eV/Å. Atoms tagged 0 stayed where the potentials put them, and those tagged 2 moved as one body. A threshold shift is the vacuum step of a blank, which is the same stack with a layer of HfO₂, less this stack's. The learned potential is poor for open 4f shells, so it melted Lu in place of Yb, and only the DFT relaxation tells the two apart. There Yb is trivalent, with its 4f electrons held in the core, so their levels are left out of the gap. Our DFT code has no PAW file of Eu, Gd or Yb with 4f in the core, so VASP calculated these cells. The undoped ones are our DFT code's.", "check_against_measurements": "This method missed its check: for six elements, differences between mean shifts were 0.32 V off, where 0.25 was allowed and predicting no change gives 0.44. That supports a large change's direction, and not its size. The other quantities are unchecked. No measured shift was compared for Ra. No measured shift was compared for Yb.", "limits": "There is no silicon channel, gate metal or fixed charge, and the layer was put at the interface by hand. The potentials have no explicit long-range electrostatics. PET-MAD's energies favour large dipoles more than r²SCAN's do, so it probably exaggerates differences between layers. The slab's free faces can set its gap. The melt's height is fixed by an assumed volume for each oxide, which the added thickness mostly repeats.", "note": "This is one small glass. Its step scatters from glass to glass by 0.6 to 1.2 V, depending on the layer, so only the mean of many is a prediction. A state's shares are of its weight inside VASP's PAW spheres, and another division would give other shares.", "zero_of_the_shifts": "The blank only adds HfO₂ to HfO₂, which should shift nothing, yet its vacuum step lies 0.26 ± 0.05 V from that of the stack with no layer, for an unknown cause. So the zero of these shifts is unsure by about that much, and those from the blank were mostly more negative than the measured ones.", "threshold_shift_of_all_cells_V": {"mean": -0.791, "standard_error": 0.085, "cells": 128, "mean_from_the_stack_with_no_layer": -0.526}, "r2SCAN": {"vacuum_step_hafnia_less_silica_eV": -2.095, "slab_gap_eV": 3.766, "highest_filled_state_shares": {"Si": 0.01, "O": 0.97, "Hf": 0.0, "Yb": 0.02, "Ra": 0.0}, "lowest_empty_state_shares": {"Si": 0.0, "O": 0.15, "Hf": 0.85, "Yb": 0.0, "Ra": 0.0}, "threshold_shift_V": 0.073, "largest_force_left_eV_per_angstrom": 0.503, "dopants": {"Ra": {"effective_coordination_number": 6.43, "oxygen_bond_angstrom": 2.805, "share_of_its_oxygens_on_Si": 0.73, "share_of_its_oxygens_on_Hf": 0.41}, "Yb": {"effective_coordination_number": 5.26, "oxygen_bond_angstrom": 2.198, "share_of_its_oxygens_on_Si": 0.76, "share_of_its_oxygens_on_Hf": 0.35}}, "Si_O_Si_bridges": 39, "oxygens_on_one_Si": 18, "O_O_bonds": 0}, "structure_from_the_learned_potentials": {"cell_angstrom": [10.5, 10.5, 29.0], "elements": "Si O Si O Si O Si Si O O O Si O Si O O O Si O O O O Si O Si O O O O Si O O O O O O Si Si Si Si Si O O O O O Si O O O O O O O O O Si O O O Si Si O O O Si O Si O O Si Si O O Hf Hf O O Hf O Hf O O O O Hf Hf O Hf O Hf O O Hf O O O O O Hf O Hf O O O O Hf O O O O Hf O O Hf O O Hf Hf O O Hf O Hf Hf O Hf O O O Hf O O O Hf O O O O O O Hf Hf O O O O O Yb O O Yb O O Ra O Yb O Ra Ra Yb Ra", "tags": "010100001111110111111101100110010010111010000111100000100001010011010010121221122121122112221112211121211111221211112211122212121221221222121222111111111111111111", "positions_angstrom": [[3.743, 9.258, 7.122], [5.205, 3.794, 10.822], [0.996, 9.025, 6.281], [5.724, 1.275, 10.578], [5.669, 6.847, 7.288], [3.729, 0.395, 7.336], [1.188, 6.043, 5.961], [9.689, 3.949, 5.73], [3.211, 2.02, 10.5], [5.838, 0.984, 13.55], [3.801, 0.862, 15.11], [8.741, 1.082, 9.137], [1.399, 7.617, 10.18], [0.697, 6.192, 15.336], [6.398, 7.084, 8.713], [9.06, 7.555, 18.068], [10.093, 5.693, 16.49], [1.012, 8.854, 14.133], [0.087, 4.403, 9.709], [8.928, 10.008, 9.52], [5.959, 5.208, 13.02], [1.267, 1.929, 14.812], [3.985, 4.706, 6.083], [8.07, 4.768, 14.916], [0.437, 1.303, 13.527], [5.349, 4.508, 5.157], [6.988, 3.467, 6.991], [8.88, 1.994, 10.454], [1.185, 1.526, 12.081], [10.188, 5.199, 8.396], [9.614, 4.097, 7.357], [10.071, 8.67, 11.585], [8.946, 6.193, 8.68], [3.477, 3.138, 6.321], [1.552, 7.959, 12.89], [4.702, 2.614, 8.403], [6.441, 4.489, 11.6], [4.456, 0.153, 13.742], [4.74, 2.39, 10.028], [4.295, 1.884, 7.018], [6.456, 4.893, 14.603], [2.595, 9.152, 5.973], [4.532, 5.652, 7.333], [8.241, 4.316, 5.024], [0.747, 9.041, 7.891], [10.365, 6.024, 11.865], [0.598, 7.41, 11.6], [7.888, 7.872, 10.571], [0.085, 7.72, 14.984], [8.18, 1.117, 5.986], [0.695, 7.567, 5.614], [9.844, 1.242, 7.996], [0.072, 10.287, 5.792], [0.232, 5.026, 5.144], [1.911, 10.199, 10.214], [2.716, 5.594, 5.558], [6.854, 4.629, 5.839], [5.634, 1.477, 6.206], [7.288, 1.22, 8.397], [7.643, 3.565, 12.141], [9.772, 1.103, 6.344], [8.753, 9.208, 10.87], [5.046, 8.304, 6.786], [3.22, 8.6, 8.515], [7.235, 5.476, 10.604], [7.671, 6.632, 9.559], [6.85, 6.189, 6.349], [1.768, 8.882, 9.207], [0.929, 5.877, 7.572], [10.278, 2.436, 5.546], [2.459, 0.817, 11.272], [7.044, 1.832, 6.901], [7.973, 10.03, 11.998], [2.78, 2.917, 21.963], [2.206, 0.675, 16.394], [1.531, 6.409, 23.549], [5.634, 4.664, 23.973], [2.968, 2.285, 17.441], [5.194, 9.758, 19.59], [0.384, 4.66, 23.976], [1.532, 2.911, 23.549], [2.02, 9.372, 15.272], [8.029, 2.911, 21.963], [5.354, 2.868, 18.776], [0.15, 0.52, 16.751], [9.443, 8.159, 22.445], [6.781, 2.912, 23.55], [9.485, 5.139, 19.926], [3.121, 2.729, 19.418], [0.387, 8.16, 23.969], [4.194, 8.163, 22.445], [5.308, 9.913, 22.16], [5.268, 9.865, 17.721], [10.005, 1.586, 18.418], [1.875, 4.397, 19.309], [0.386, 1.162, 23.972], [8.028, 6.414, 21.962], [6.883, 4.682, 20.218], [2.52, 9.964, 18.026], [8.373, 9.817, 19.89], [2.827, 4.665, 23.921], [2.886, 6.346, 19.791], [0.057, 6.408, 22.16], [4.103, 4.613, 20.323], [8.174, 8.652, 15.776], [0.103, 3.293, 17.407], [9.586, 9.192, 17.036], [1.288, 6.89, 18.846], [0.059, 2.912, 22.159], [2.778, 9.911, 21.961], [2.173, 6.217, 15.901], [9.444, 4.66, 22.446], [10.48, 9.911, 19.146], [6.96, 6.046, 18.073], [1.869, 10.163, 19.842], [9.091, 1.297, 20.324], [8.078, 1.165, 23.921], [1.53, 9.91, 23.546], [8.016, 6.602, 19.801], [1.342, 1.592, 19.564], [5.698, 3.669, 15.28], [9.444, 1.162, 22.445], [5.636, 1.162, 23.974], [6.78, 6.412, 23.548], [5.525, 4.835, 18.794], [2.828, 8.162, 23.92], [0.276, 5.183, 18.451], [2.828, 1.163, 23.914], [3.815, 0.88, 20.203], [8.075, 4.663, 23.918], [4.194, 4.663, 22.446], [9.258, 8.093, 20.468], [8.079, 8.162, 23.921], [8.028, 9.913, 21.964], [7.263, 2.581, 20.0], [5.307, 2.912, 22.161], [2.778, 6.412, 21.962], [5.636, 8.164, 23.972], [6.102, 6.325, 15.315], [0.055, 9.911, 22.159], [4.816, 9.117, 14.061], [4.196, 1.162, 22.444], [6.782, 9.912, 23.55], [5.307, 6.414, 22.158], [4.083, 6.082, 18.225], [0.583, 4.925, 14.317], [8.209, 2.661, 18.304], [3.394, 0.238, 12.482], [8.021, 6.588, 16.38], [6.777, 8.437, 19.795], [8.392, 10.499, 17.922], [7.204, 1.462, 11.962], [6.613, 0.664, 19.996], [0.145, 10.199, 13.756], [6.357, 1.286, 16.412], [9.629, 2.276, 13.496], [9.869, 3.561, 15.316], [3.749, 8.288, 20.204], [4.084, 7.963, 16.35], [3.171, 3.865, 15.079], [9.773, 3.889, 11.479], [7.016, 8.101, 13.347]]}, "structure_after_r2SCAN": {"cell_angstrom": [10.5, 10.5, 29.0], "elements": "Si O Si O Si O Si Si O O O Si O Si O O O Si O O O O Si O Si O O O O Si O O O O O O Si Si Si Si Si O O O O O Si O O O O O O O O O Si O O O Si Si O O O Si O Si O O Si Si O O Hf Hf O O Hf O Hf O O O O Hf Hf O Hf O Hf O O Hf O O O O O Hf O Hf O O O O Hf O O O O Hf O O Hf O O Hf Hf O O Hf O Hf Hf O Hf O O O Hf O O O Hf O O O O O O Hf Hf O O O O O Yb O O Yb O O Ra O Yb O Ra Ra Yb Ra", "tags": "010100001111110111111101100110010010111010000111100000100001010011010010121221122121122112221112211121211111221211112211122212121221221222121222111111111111111111", "positions_angstrom": [[3.743, 9.258, 7.122], [5.05, 3.78, 10.804], [0.996, 9.025, 6.281], [5.715, 1.301, 10.61], [5.669, 6.847, 7.288], [3.729, 0.395, 7.336], [1.188, 6.043, 5.961], [9.689, 3.949, 5.73], [3.129, 1.996, 10.542], [5.61, 0.953, 13.489], [3.506, 0.494, 14.954], [8.727, 1.026, 9.128], [1.509, 7.463, 10.045], [0.54, 5.535, 14.612], [6.398, 7.084, 8.713], [9.093, 6.82, 17.847], [10.179, 5.119, 16.003], [0.767, 8.42, 13.986], [0.099, 4.37, 9.691], [8.783, 9.931, 9.425], [5.722, 4.75, 13.093], [0.978, 1.585, 14.675], [3.985, 4.706, 6.083], [7.717, 4.125, 14.978], [0.155, 0.897, 13.415], [5.349, 4.508, 5.157], [6.988, 3.467, 6.991], [8.893, 1.871, 10.482], [1.005, 1.314, 12.04], [10.188, 5.199, 8.396], [9.614, 4.097, 7.357], [10.194, 8.658, 11.248], [8.946, 6.193, 8.68], [3.477, 3.138, 6.321], [1.588, 7.862, 12.686], [4.702, 2.614, 8.403], [6.349, 4.362, 11.59], [4.32, -0.06, 13.61], [4.682, 2.346, 10.028], [4.295, 1.884, 7.018], [6.16, 4.606, 14.732], [2.595, 9.152, 5.973], [4.532, 5.652, 7.333], [8.241, 4.316, 5.024], [0.747, 9.041, 7.891], [10.32, 6.016, 11.701], [0.635, 7.346, 11.411], [7.897, 7.782, 10.596], [-0.124, 7.042, 14.354], [8.18, 1.117, 5.986], [0.695, 7.567, 5.614], [9.844, 1.242, 7.996], [0.072, 10.287, 5.792], [0.232, 5.026, 5.144], [1.831, 10.15, 10.102], [2.716, 5.594, 5.558], [6.854, 4.629, 5.839], [5.634, 1.477, 6.206], [7.288, 1.22, 8.397], [7.612, 3.474, 12.023], [9.772, 1.103, 6.344], [8.752, 9.142, 10.796], [5.046, 8.304, 6.786], [3.22, 8.6, 8.515], [7.074, 5.475, 10.656], [7.643, 6.57, 9.576], [6.85, 6.189, 6.349], [1.756, 8.807, 9.166], [0.929, 5.877, 7.572], [10.278, 2.436, 5.546], [2.329, 0.72, 11.187], [7.044, 1.832, 6.901], [8.02, 9.894, 11.998], [2.382, 2.443, 21.668], [1.966, 0.361, 16.251], [1.133, 5.935, 23.254], [5.236, 4.19, 23.678], [2.598, 1.872, 17.352], [4.806, 9.251, 19.187], [-0.014, 4.186, 23.68], [1.134, 2.437, 23.254], [1.495, 8.86, 15.365], [7.631, 2.437, 21.668], [5.033, 2.376, 18.566], [-0.086, 0.206, 16.653], [9.045, 7.685, 22.15], [6.383, 2.438, 23.255], [9.196, 4.679, 19.71], [2.778, 2.349, 19.261], [-0.011, 7.686, 23.674], [3.796, 7.689, 22.15], [4.91, 9.439, 21.864], [4.943, 9.34, 17.337], [9.678, 1.172, 18.288], [1.527, 4.029, 19.1], [-0.012, 0.688, 23.677], [7.63, 5.94, 21.668], [6.503, 4.232, 19.814], [2.272, 9.594, 17.87], [7.932, 9.341, 19.597], [2.429, 4.191, 23.626], [2.658, 5.878, 19.467], [-0.341, 5.934, 21.864], [3.82, 4.157, 19.991], [8.407, 8.214, 15.64], [-0.325, 2.919, 17.338], [9.663, 8.752, 17.001], [1.172, 6.455, 18.369], [-0.339, 2.438, 21.864], [2.38, 9.437, 21.666], [2.119, 5.528, 14.749], [9.046, 4.186, 22.151], [10.204, 9.419, 18.991], [6.857, 5.474, 17.683], [1.576, 9.787, 19.651], [8.677, 0.798, 20.091], [7.68, 0.691, 23.626], [1.132, 9.436, 23.251], [7.707, 6.061, 19.469], [0.976, 1.177, 19.436], [5.132, 3.754, 15.649], [9.046, 0.688, 22.15], [5.238, 0.688, 23.68], [6.382, 5.938, 23.253], [5.28, 4.355, 18.242], [2.43, 7.688, 23.625], [-0.028, 4.84, 18.178], [2.43, 0.689, 23.619], [3.476, 0.457, 19.984], [7.677, 4.189, 23.623], [3.796, 4.189, 22.151], [8.822, 7.634, 20.183], [7.681, 7.688, 23.626], [7.63, 9.439, 21.669], [6.811, 2.107, 19.714], [4.91, 2.438, 21.866], [2.381, 5.938, 21.668], [5.239, 7.69, 23.677], [6.164, 6.181, 15.131], [-0.343, 9.437, 21.864], [4.737, 8.924, 13.828], [3.798, 0.688, 22.148], [6.384, 9.438, 23.255], [4.909, 5.94, 21.863], [3.957, 5.789, 18.003], [0.065, 4.243, 13.689], [7.829, 2.144, 18.078], [3.273, 0.135, 12.36], [8.113, 6.153, 16.095], [6.406, 7.947, 19.4], [8.204, 9.946, 17.682], [7.252, 1.316, 12.026], [6.214, 0.14, 19.628], [-0.03, 9.8, 13.596], [6.046, 0.927, 16.297], [9.236, 1.689, 13.447], [9.621, 3.035, 15.193], [3.427, 7.825, 19.992], [3.773, 7.387, 15.864], [3.158, 3.272, 13.749], [9.735, 3.886, 11.46], [6.923, 7.84, 13.177]]}, "run_times": ["melt and quench of 2 cells with the learned potential PET-MAD, 64 runs (162 atoms): 2,057 to 6,083 s each on 4 vCPUs (AMD EPYC, Intel Xeon).", "r²SCAN relaxation in VASP, 128 runs (162 atoms): 1,213 to 7,098 s each on 16 vCPUs (AMD EPYC, Intel Xeon).", "HSE06 single point in VASP, 4 runs (162 atoms): 1,849 to 2,240 s each on 16 vCPUs (AMD EPYC, Intel Xeon)."]}